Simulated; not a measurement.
{"formula": "CaCu(AsO4)(OH)", "space_group": "P2_12_12_1", "property": "magnetic ground state among collinear orders", "method": {"name": "r²SCAN", "program": "dft", "known_error": "On insulators without a U in our tests, it told rightly whether a magnet has a net moment or is an antiferromagnet in 124 of 135, missed measured ordered moments by 0.4 μB on average, and gave an order to 9 of 22 that really have none. Its competing phases and elements may have used any of our builds. Put on one zero, their energies agreed within 0.13 meV per atom in nine of ten, but about one magnetic run in fifty ended in another state."}, "notes": ["The moments are spins alone, and a site's is that within a sphere whose radius is about 0.4 of its atom's shortest bond.", "A label such as O1 counts that element's sites, in the structure's order."], "caution": "Some of these results are doubtful; see the notes after them.", "structure": {"cell": {"a": 5.81, "b": 7.35, "c": 9.311}, "sites": [["Ca", "4a", 0.0212, 0.1335, 0.1772], ["Cu", "4a", 0.2509, 0.2542, 0.499], ["H", "4a", -0.0146, 0.4915, 0.0185], ["As", "4a", 0.0157, 0.6178, 0.6661], ["O", "4a", 0.0036, 0.11, 0.4322], ["O", "4a", 0.0038, 0.9371, 0.9533], ["O", "4a", 0.0881, 0.7907, 0.5554], ["O", "4a", 0.2363, 0.1387, 0.7464], ["O", "4a", 0.2437, 0.5995, 0.7776]], "relaxed_in": "r²SCAN", "starting_structure": "a measured one from the Crystallography Open Database"}, "values": {"magnetic_order": "antiferromagnetic", "kind_of_order_is_decided_in_this_method": true, "net_moment_μB_per_formula_unit": 0.0, "site_moments_μB": {"Cu": [0.69, -0.69], "O1": [0.07, -0.07, 0.0], "O2": [0.09, -0.09, 0.0]}, "list_of_orders": [{"order": "the ground state's order (spins opposed in half of the Cu–Cu pairs at 2.90 Å, half at 5.89 Å and none at 7.35 Å)", "energy_meV_per_magnetic_atom": -1.5}, {"order": "spins opposed in half of the Cu–Cu pairs at 2.90 Å, all at 5.89 Å and all at 7.35 Å", "energy_meV_per_magnetic_atom": -1.1}, {"order": "spins opposed in half of the Cu–Cu pairs at 2.90 Å, half at 5.89 Å and all at 7.35 Å", "energy_meV_per_magnetic_atom": -1.1}, {"order": "spins opposed in half of the Cu–Cu pairs at 2.90 Å, none at 5.89 Å and all at 7.35 Å", "energy_meV_per_magnetic_atom": -1.1}, {"order": "parallel spins", "energy_meV_per_magnetic_atom": 0}, {"order": "spins opposed in all of the Cu–Cu pairs at 2.90 Å, all at 5.89 Å and none at 7.35 Å", "energy_meV_per_magnetic_atom": 2.3}]}, "ground_state": {"method": "r²SCAN", "program": "dft", "energy_above_hull_meV_per_atom": 0}, "notes_on_the_results": {"notes": ["By their coarse meshes of k-points, the list's energies can be several meV off.", "Spins are opposed in half of the Cu–Cu pairs at 2.91 Å.", "This is the lowest state found from 15 collinear starts. The list's distances and energies, per Cu, are from rougher runs with fewer k-points, on the structure relaxed from parallel spins. With the two compared states relaxed and with the full k-points, this state lies 2.1 meV per Cu below parallel spins. The list leaves out further states, from −1.1 up.", "Without a U, the gap in r²SCAN of a compound with moments on an open d shell can be several times too narrow."]}}